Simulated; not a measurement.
{"formula": "YbMnGe", "space_group": "Pnma", "property": "Bader charges", "method": {"name": "r²SCAN, with Bader's analysis of the density", "program": "our DFT code", "known_error": "In our tests on over 100 crystals, our DFT code's and VASP's mean charges of an element differed by 0.01 e in the median, and by about 0.3 e at most, in perchlorates, where our DFT code's match a calculation with all the electrons."}, "notes": ["A Bader charge is not an oxidation state: in a salt it's usually smaller, and in an alloy it also counts how the atoms share the space.", "Our own script averages the atoms' charges, and gives any maximum of the density on a bond between two like atoms of a non-metal or metalloid to those atoms.", "Electrons between the atoms, as in an electride, count as an atom's unless the density has a maximum there.", "The values leave out spin–orbit coupling.", "The remaining notes are on the crystal's structure and ground state.", "r²SCAN binds trivalent Yb too weakly, by about 0.6 eV for each Yb atom beyond its usual error, and divalent YbCl₂ by 0.4, in our tests against measurement. It also puts Yb's filled 4f levels too high, which narrows the gap of a compound of divalent Yb or closes it.", "r²SCAN can give a metal moments that are too large, or that the real one lacks, and can choose the wrong order.", "r²SCAN's large moments on Mn made several metals' volumes over 5% too large in our tests."], "caution": "The crystal's structure or ground state is in some doubt; see the notes after the results.", "structure": {"cell": {"a": 7.136, "b": 4.249, "c": 7.926}, "sites": [["Yb", "4c", 0.0167, 0.25, 0.1854], ["Mn", "4c", 0.14, 0.25, 0.5632], ["Ge", "4c", 0.2755, 0.25, 0.8871]], "relaxed_in": "r²SCAN", "starting_structure": "a measured one from the Crystallography Open Database"}, "values": {"mean_charges_e": {"Yb": 1.33, "Mn": 0.33, "Ge": -1.66}, "mean_basin_volumes_Å3": {"Yb": 16.8, "Mn": 16.2, "Ge": 27.1}}, "ground_state": {"method": "r²SCAN", "program": "our DFT code", "energy_above_hull_meV_per_atom": 0, "magnetic_order": "antiferromagnetic"}, "notes_on_the_results": {"notes": ["The remaining notes are on the crystal's structure and ground state.", "Spin–orbit coupling takes the ground state's density of states at the Fermi level from 0.61 to 2.59 per eV per atom. So large a change may come from a sharp peak, and is then unreliable."]}, "run_times": {"this_property": ["Our DFT code, r²SCAN single point with Bader charges (12 atoms, 400 k-points, spin-polarised): 12 min on 16 vCPUs (AMD EPYC)."]}}